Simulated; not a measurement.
{"formula": "EuCu2Si2", "space_group": "I4/mmm", "property": "electric field gradients and quadrupole couplings", "method": {"name": "r²SCAN", "program": "dft", "known_error": "In our tests on 74 crystals, none a known magnet or with a U, 83 quadrupole couplings lay typically 10% from the measured ones, but small ones can be far off, and in four salts with nearly degenerate d orbitals Fe's Mössbauer splittings were mostly 1.6 to 3 times too large."}, "notes": ["The gradients are for atoms at rest. Vzz is the tensor's principal value of largest size. A coupling is the size of eQVzz/h, for the isotope's tabulated quadrupole moment Q (Stone, IAEA, INDC(NDS)-0833, 2021).", "Spin–orbit coupling is left out, which can move the gradients at and beside Eu. In our tests it moved some heavy elements' by next to nothing, and Bi's in Bi₂Se₃ by over half.", "We haven't compared a gradient at Eu with measurement, so the known error doesn't cover it.", "The gradients are those of the magnetic state, whose order, uneven filling of the orbitals or slight distortion can give a site a gradient or an asymmetry that the structure's symmetry forbids. Where it makes a site's atoms differ, the largest is given. An NQR line leaves out the hyperfine field of that order, which would split it.", "The remaining notes are on the crystal's structure and ground state.", "r²SCAN puts Eu's filled 4f levels too high, which narrows the gap of a compound of divalent Eu or closes it, and its volume can be 5% too small. It also binds trivalent Eu too weakly, by about 0.6 eV for each Eu atom beyond its usual error, in our test against measurement.", "r²SCAN can choose the wrong magnetic order in a metal."], "caution": "Some of these results are doubtful; see the notes after them.", "values": {"sites": {"Eu": {"Vzz_1e21_V_per_m2": 2.6, "asymmetry": 0.07, "isotope": "151Eu", "quadrupole_coupling_size_MHz": 56.8, "highest_NQR_line_MHz": 17.0}, "Cu": {"Vzz_1e21_V_per_m2": -1.0, "asymmetry": 0.08, "Vzz_axis": "along c", "isotope": "63Cu", "quadrupole_coupling_size_MHz": 5.31, "highest_NQR_line_MHz": 2.66}, "Si": {"Vzz_1e21_V_per_m2": 1.7, "asymmetry": 0.02}}}, "structure": {"cell": {"a": 4.083, "c": 9.853}, "sites": [["Eu", "2a", 0, 0, 0], ["Cu", "4d", 0, 0.5, 0.25], ["Si", "4e", 0, 0, 0.3782]], "relaxed_in": "r²SCAN", "starting_structure": "a calculated one from the Materials Project"}, "ground_state": {"method": "r²SCAN", "program": "dft", "energy_above_hull_meV_per_atom": 0, "magnetic_order": "antiferromagnetic"}, "notes_on_the_results": {"notes": ["By Löwdin's projections, Cu's d orbitals hold 9.68 electrons, and dxy + dx²−y² − (dxz + dyz)/2 − dz² is +0.02, with z along the axis of Vzz. These counts move charge from anions to cations, so they compare only between sites with like neighbours, and to about 0.03 electron. A positive imbalance makes Vzz more positive, but uneven p orbitals, which aren't counted, often outweigh it.", "At Eu and Si, a coarser mesh of k-points may change the gradient by up to a quarter, or by 0.04 × 10²¹ V/m² where it is small."]}, "run_times": {"this_property": ["r²SCAN single point with electric field gradients, 2 runs (10 atoms, spin-polarised): 77 s (11×11×11 k-mesh) and 1.8 min (2,400 k-points) on 16 vCPUs (AMD EPYC).", "r²SCAN single point (10 atoms, 576 k-points, spin-polarised): 37 s on 16 vCPUs (AMD EPYC).", "Together these used 59 vCPU-minutes."]}}